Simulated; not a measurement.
{"formula": "Cu2HgSiSe3S", "space_group": "Cm", "property": "Seebeck coefficient against doping and temperature", "of": {"carriers": "electrons"}, "method": {"name": "Boltzmann equation at a constant relaxation time, on r²SCAN's bands with spin–orbit coupling", "program": "The DFT code and BoltzTraP2 26.3.1", "known_error": "In our tests on 18 doped crystals with gaps under 1 eV in r²SCAN, it missed 76 measured coefficients by 24 μV/K in the median, and nine in ten by under 100."}, "notes": ["BoltzTraP2 interpolated the bands from 584 k-points that symmetry leaves distinct, and misses further points near the edges by about 1 meV.", "The undoped values hang on the gap, and the coefficient above all on the assumption that electrons and holes have the same relaxation time. At 300 K they hold only for a perfect crystal, since a real one's defects can outnumber so few carriers.", "Each mass is that of one parabolic band with as many electrons and the same conductivity or Seebeck coefficient. Those are of the electrons alone, and count the undoped crystal's own among them.", "The values without an axis are for grains of all orientations side by side. In so low a symmetry the axes are the conductivity's principal ones, which are found anew at each doping and temperature.", "While one sign of carrier conducts, the coefficient depends on how the relaxation time changes with energy, and not on its length. The second set of values has scattering in proportion to the density of states, which in doped crystals missed measurements by more, nearly always falling short, and sometimes had the wrong sign.", "Doping only moves the Fermi level in the static crystal's bands, which is crude at 10²¹ per cm³. Phonon drag and polarons are left out, and whether the crystal can be so doped or so heated isn't calculated.", "The remaining notes are on the crystal's structure and ground state.", "r²SCAN puts Cu's and Ag's filled d levels too high, so such a compound's gap is typically 0.6 to 1.1 eV too narrow, and can close."], "caution": "Some of these results are doubtful; see the notes after them.", "values": {"net_doping_per_cm3": [1e+18, 1e+19, 1e+20, 1e+21], "seebeck_coefficient_microvolt_per_K": {"300 K": [-212, -77, -53, null], "600 K": [-251, -152, -100, null], "900 K": [-162, -197, -143, null]}, "seebeck_coefficient_with_scattering_by_density_of_states_microvolt_per_K": {"300 K": [-151, -30, 22, null], "600 K": [-214, -72, 19, null], "900 K": [-159, -107, 0, null]}, "seebeck_coefficient_by_axis_microvolt_per_K": {"best conducting": {"300 K": [-214, -79, -57, null], "600 K": [-260, -156, -109, null], "900 K": [-180, -209, -154, null]}, "second": {"300 K": [-208, -76, -60, null], "600 K": [-235, -153, -111, null], "900 K": [-152, -203, -156, null]}, "third": {"300 K": [-212, -76, -33, null], "600 K": [-260, -144, -63, null], "900 K": [-149, -170, -92, null]}}, "conductivity_over_relaxation_time_1e18_per_ohm_m_s": {"300 K": [0.23, 1.8, 10, null], "600 K": [0.26, 1.6, 10, null], "900 K": [0.92, 1.6, 9.6, null]}, "conductivity_over_relaxation_time_by_axis_1e18_per_ohm_m_s": {"best conducting": {"300 K": [0.26, 2.1, 13, null], "600 K": [0.29, 1.9, 13, null], "900 K": [1.1, 2.0, 12, null]}, "second": {"300 K": [0.24, 1.8, 12, null], "600 K": [0.27, 1.6, 11, null], "900 K": [0.97, 1.7, 11, null]}, "third": {"300 K": [0.19, 1.5, 6.9, null], "600 K": [0.21, 1.3, 6.4, null], "900 K": [0.72, 1.3, 5.6, null]}}, "undoped_seebeck_coefficient_microvolt_per_K": {"300 K": -416, "600 K": -202, "900 K": -149}, "undoped_seebeck_coefficient_with_scattering_by_density_of_states_microvolt_per_K": {"300 K": -571, "600 K": -265, "900 K": -166}, "undoped_seebeck_coefficient_by_axis_microvolt_per_K": {"best conducting": {"300 K": -297, "600 K": -220, "900 K": -168}, "second": {"300 K": -465, "600 K": -158, "900 K": -136}, "third": {"300 K": -529, "600 K": -235, "900 K": -139}}, "undoped_conductivity_over_relaxation_time_1e18_per_ohm_m_s": {"300 K": 0.0016, "600 K": 0.15, "900 K": 0.87}, "undoped_conductivity_over_relaxation_time_by_axis_1e18_per_ohm_m_s": {"best conducting": {"300 K": 0.0019, "600 K": 0.17, "900 K": 1.0}, "second": {"300 K": 0.0018, "600 K": 0.16, "900 K": 0.91}, "third": {"300 K": 0.0013, "600 K": 0.12, "900 K": 0.68}}, "undoped_carriers_of_each_sign_per_cm3": {"300 K": 5900000000000000.0, "600 K": 6.9e+17, "900 K": 5.2e+18}, "fermi_level_above_the_conduction_band_bottom_eV": {"300 K": [0.01, 0.13, 0.38, null], "600 K": [-0.04, 0.1, 0.35, null], "900 K": [-0.01, 0.06, 0.31, null]}, "conductivity_mass_in_electron_masses": {"300 K": [0.12, 0.16, 0.27, null], "600 K": [0.15, 0.18, 0.28, null], "900 K": [0.2, 0.21, 0.29, null]}, "seebeck_mass_in_electron_masses": {"300 K": [0.11, 0.12, 0.38, null], "600 K": [0.13, 0.14, 0.39, null], "900 K": [0.18, 0.2, 0.41, null]}, "highest_power_factor_over_relaxation_time_1e10_W_per_m_K2_s": {"300 K": 4.8, "600 K": 16, "900 K": 28}, "doping_at_that_power_factor_per_cm3": {"300 K": 3e+20, "600 K": 3e+20, "900 K": 4e+20}, "seebeck_coefficient_at_that_power_factor_microvolt_per_K": {"300 K": -45, "600 K": -79, "900 K": -103}, "with_a_coefficient_of_at_least_100_microvolt_per_K": {"highest_power_factor_over_relaxation_time_1e10_W_per_m_K2_s": {"300 K": 1.2, "600 K": 9.9}, "doping_at_that_power_factor_per_cm3": {"300 K": 3e+18, "600 K": 1e+20}, "seebeck_coefficient_at_that_power_factor_microvolt_per_K": {"300 K": -133, "600 K": -100}}, "gap_of_these_bands_eV": 0.35}, "structure": {"cell": {"a": 8.026, "b": 8.051, "c": 6.669, "beta": 126.51}, "sites": [["Cu", "4b", 0, 0.2351, 0], ["Hg", "2a", 0.501, 0, 0.4883], ["Si", "2a", 1.0006, 0, 0.4774], ["Se", "2a", 0.6435, 0, 0.2122], ["Se", "4b", 0.1289, 0.2204, 0.7511], ["S", "2a", 0.0912, 0, 0.2314]], "relaxed_in": "r²SCAN", "starting_structure": "a calculated one from the Open Quantum Materials Database"}, "ground_state": {"method": "r²SCAN", "program": "dft", "energy_above_hull_meV_per_atom": 11, "magnetic_order": "none"}, "notes_on_the_results": {"notes": ["The undoped crystal's own electrons and holes change the coefficient by 10 μV/K or more up to 10¹⁸ per cm³ at 600 K and up to 10¹⁹ at 900 K, and the second set's often at heavier doping and lower temperature too. Those values hang on the gap, and on giving electrons and holes the same relaxation time. r²SCAN usually makes a gap too narrow. HSE06 gives these bands a gap of 1.05 eV.", "The bands have a gap of 0.35 eV, against a gap of 0.37 eV without spin–orbit coupling.", "Within 0.3 eV of their bottom, the conduction bands have minima at Γ (one valley).", "A null Seebeck coefficient at one doping is where the Fermi level would lie over 0.5 eV beyond the gap, which wasn't calculated.", "The highest power factor is sought among the dopings of 10¹⁷ to 10²¹ per cm³ that give the coefficient the carriers' own sign, and leave the Fermi level within 0.5 eV of the gap. At 300, 600 and 900 K it is still rising at one of those limits. At 300 and 600 K its coefficient is under 100 μV/K in size, so the carriers' own conduction of heat would leave a poor thermoelectric."]}, "run_times": {"this_property": ["r²SCAN+SOC single point with band energies, 4 runs (8 atoms, 5×5×5 k-mesh): from 23 s (bands at 35 k-points) to 1.8 min (bands at 250 k-points) on 16 vCPUs (AMD EPYC), summing to 4.4 min.", "BoltzTraP2, band interpolation and Boltzmann transport (8 atoms, 12 bands, 584 irreducible k-points): 34 s on 4 vCPUs (Intel Xeon).", "BoltzTraP2, band interpolation and search for valleys (8 atoms, 12 bands, 584 irreducible k-points): 32 s on 4 vCPUs (Intel Xeon).", "Together these used 75 vCPU-minutes."]}}